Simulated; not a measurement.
{"material": "amorphous SiO₂/largely crystalline HfO₂ with an oxide layer of 75% Al and 25% Hg", "family": "dipole layers between amorphous silica and largely crystalline hafnia", "design": {"dopant": "Al", "codopant": "Hg", "share": 25}, "added_cations_1e14_per_cm2": {"Al": 5.44, "Hg": 1.81}, "method": "Learned potentials made this structure. NEP89 quenched the two films, and PET-MAD relaxed them, and then, with every mass set to 25 u, melted the middle of the stack at 5000 K, held it at 3200 K for 4.5 ps, cooled it to 1400 K in 9 ps and then to 100 K, and relaxed it. r²SCAN at 500 eV (PAW, Γ point, dipole correction) then relaxed it for up to 12 steps, towards 0.12 eV/Å. Atoms tagged 0 stayed where the potentials put them, and those tagged 2 moved as one body. The undoped stacks' and crystalline oxides' values were calculated beforehand in the DFT code, with the same PAW files. A threshold shift is the vacuum step of a blank, which is the same stack with a layer of HfO₂, less this stack's.", "check_against_measurements": "This method missed its check: for six elements, differences between mean shifts were 0.32 V off, where 0.25 was allowed and predicting no change gives 0.44. That supports a large change's direction, and not its size. The other quantities are unchecked. Measured with Al alone, in other stacks: +40 mV for each 10¹⁴/cm² (Suarez-Segovia et al., IEEE Electron Device Letters), and +0.12 V for 0.56 nm of its oxide (Zheng et al., IEEE Transactions on Electron Devices, 2022). No measured shift was compared for Hg.", "limits": "There is no silicon channel, gate metal or fixed charge, and the layer was put at the interface by hand. The potentials have no explicit long-range electrostatics. PET-MAD's energies favour large dipoles more than r²SCAN's do, so it probably exaggerates differences between layers. The slab's free faces can set its gap. The melt's height is fixed by an assumed volume for each oxide, which the added thickness mostly repeats.", "note": "This is one small glass. Its step scatters from glass to glass by 0.6 to 1.2 V, depending on the layer, so only the mean of many is a prediction. A state's shares are as the DFT code divides it among the atoms, and another division would give other shares.", "zero_of_the_shifts": "The blank only adds HfO₂ to HfO₂, which should shift nothing, yet its vacuum step lies 0.26 ± 0.05 V from that of the stack with no layer, for an unknown cause. So the zero of these shifts is unsure by about that much, and those from the blank were mostly more negative than the measured ones.", "threshold_shift_of_all_cells_V": {"mean": -0.363, "standard_error": 0.088, "cells": 101, "mean_from_the_stack_with_no_layer": -0.082}, "r2SCAN": {"vacuum_step_hafnia_less_silica_eV": -0.397, "slab_gap_eV": 2.729, "highest_filled_state_shares": {"O": 0.95, "Si": 0.0, "Hf": 0.05, "Al": 0.0, "Hg": 0.0}, "lowest_empty_state_shares": {"O": 0.51, "Si": 0.02, "Hf": 0.05, "Al": 0.03, "Hg": 0.39}, "threshold_shift_V": -1.988, "largest_force_left_eV_per_angstrom": 0.061, "dopants": {"Al": {"effective_coordination_number": 3.79, "oxygen_bond_angstrom": 1.759, "share_of_its_oxygens_on_Si": 0.37, "share_of_its_oxygens_on_Hf": 0.58}, "Hg": {"effective_coordination_number": 2.0, "oxygen_bond_angstrom": 2.013, "share_of_its_oxygens_on_Si": 0.25, "share_of_its_oxygens_on_Hf": 0.75}}, "Si_O_Si_bridges": 44, "oxygens_on_one_Si": 8, "O_O_bonds": 0}, "structure_from_the_learned_potentials": {"cell_angstrom": [10.5, 10.5, 29.0], "elements": "O Si Si Si O O O Si O O O Si Si O Si O Si Si Si O Si O O Si O O O Si Si O O O O O Si O O Si O O Si O O O O Si O O Si O O O O Si O Si O O O Si Si O O Si O O O O O O O O Hf O O Hf O O O O Hf O O Hf Hf O Hf O O O Hf O Hf O O O O O Hf O Hf O O O Hf O O Hf O O Hf Hf O O Hf O O O O Hf Hf O O O O Hf O Hf O O Hf O O O Hf O O O Hf O Hf O O Hf O O O O O Al Hg Hg O O Al O O Al Al Al Al O O", "tags": "1110001111100100011011100101100111000101100000110010101100000111001000012121221112122112221111122121211122121111212222112211112222121122222211211111111111111111111", "positions_angstrom": [[4.736, 2.936, 12.469], [5.384, 3.173, 11.016], [6.726, 6.986, 9.299], [1.159, 3.825, 6.134], [6.919, 7.622, 6.15], [6.469, 1.469, 6.372], [10.429, 4.115, 10.085], [10.078, 3.93, 11.668], [9.776, 0.227, 12.89], [7.908, 0.229, 11.329], [2.976, 4.187, 14.145], [8.874, 3.632, 6.46], [10.361, 4.846, 8.635], [5.075, 9.758, 13.791], [3.841, 4.795, 5.938], [1.033, 4.197, 7.721], [7.846, 0.888, 7.049], [6.919, 0.532, 10.018], [4.313, 9.679, 10.239], [4.77, 3.497, 5.539], [8.517, 6.556, 11.604], [10.162, 0.962, 10.308], [1.383, 7.249, 11.904], [8.081, 8.376, 7.034], [1.217, 0.791, 8.371], [9.495, 5.381, 12.117], [1.856, 8.238, 7.552], [4.44, 4.139, 13.55], [0.62, 10.396, 9.584], [8.982, 2.022, 6.753], [10.392, 9.069, 9.004], [6.407, 4.42, 11.158], [3.622, 8.32, 10.792], [7.208, 6.446, 12.615], [2.26, 1.358, 7.269], [3.602, 4.779, 7.537], [3.718, 9.927, 8.762], [9.313, 1.134, 11.655], [2.317, 4.683, 5.346], [6.141, 1.895, 10.384], [3.77, 10.465, 13.003], [7.567, 8.204, 8.593], [1.594, 2.268, 6.12], [10.159, 4.002, 5.508], [4.715, 6.122, 5.617], [6.066, 3.047, 6.422], [5.714, 6.934, 10.584], [5.921, 9.758, 10.013], [0.318, 7.854, 8.028], [0.245, 6.421, 8.801], [1.543, 9.772, 10.759], [8.157, 9.908, 6.493], [2.697, 9.224, 13.047], [4.162, 3.597, 8.48], [8.994, 2.7, 11.806], [5.934, 5.857, 11.788], [7.372, 3.883, 5.898], [3.384, 2.216, 8.081], [7.768, 0.681, 8.634], [3.17, 9.232, 7.385], [5.41, 7.195, 6.626], [4.17, 3.73, 10.067], [8.04, 6.267, 10.052], [2.228, 8.568, 11.624], [5.585, 6.609, 8.142], [2.811, 0.039, 6.492], [4.08, 0.286, 11.437], [9.612, 7.793, 6.907], [8.996, 4.578, 7.782], [4.389, 8.449, 6.695], [5.712, 3.369, 7.994], [4.67, 5.564, 12.734], [4.185, 0.089, 23.225], [1.843, 8.935, 19.834], [5.657, 0.09, 21.84], [5.832, 8.996, 18.23], [2.892, 8.846, 23.598], [8.177, 7.088, 21.646], [5.991, 9.232, 16.094], [6.934, 8.757, 19.942], [2.996, 0.924, 15.894], [8.18, 3.589, 21.647], [7.029, 7.381, 17.659], [4.185, 3.589, 23.228], [6.769, 5.342, 22.132], [4.304, 2.676, 19.231], [0.377, 5.123, 17.266], [5.652, 7.09, 21.838], [0.086, 1.839, 23.648], [0.085, 8.84, 23.651], [7.4, 7.309, 15.661], [7.644, 5.426, 15.77], [0.18, 1.781, 17.26], [9.753, 1.292, 18.928], [3.442, 5.288, 18.358], [2.932, 0.09, 21.64], [5.333, 8.838, 23.653], [9.346, 7.671, 16.04], [9.437, 3.589, 23.229], [1.637, 5.393, 20.046], [1.518, 5.344, 22.126], [7.015, 1.667, 20.02], [4.746, 1.697, 16.464], [3.169, 9.446, 15.86], [1.522, 1.841, 22.125], [0.401, 7.093, 21.836], [1.198, 7.031, 17.758], [6.772, 1.839, 22.133], [4.211, 7.899, 18.562], [3.272, 1.161, 13.905], [10.42, 8.666, 17.284], [8.012, 6.876, 19.454], [5.657, 3.59, 21.841], [1.303, 3.548, 17.98], [1.521, 8.842, 22.124], [0.406, 0.091, 21.835], [0.083, 5.341, 23.651], [5.33, 5.341, 23.654], [9.113, 8.019, 11.821], [2.665, 3.667, 19.514], [9.435, 7.09, 23.228], [8.183, 0.083, 21.648], [6.967, 1.392, 14.78], [10.324, 10.443, 16.525], [7.122, 0.144, 17.979], [8.376, 0.11, 19.551], [2.93, 3.592, 21.644], [9.44, 0.087, 23.227], [8.143, 5.342, 23.602], [8.146, 1.842, 23.603], [2.776, 0.208, 19.504], [2.89, 5.346, 23.597], [1.807, 1.861, 20.069], [7.702, 9.022, 14.124], [6.77, 8.84, 22.131], [2.925, 7.099, 21.642], [0.404, 3.592, 21.836], [2.893, 1.843, 23.597], [4.182, 7.092, 23.226], [5.333, 1.839, 23.654], [2.614, 7.058, 19.344], [9.345, 8.766, 18.913], [8.143, 8.839, 23.604], [5.838, 1.797, 18.45], [5.459, 3.964, 14.778], [9.586, 3.469, 16.722], [6.793, 3.173, 17.182], [9.072, 5.511, 18.184], [4.643, 0.076, 18.835], [6.063, 2.588, 15.608], [4.404, 5.778, 16.658], [1.108, 6.348, 13.658], [2.034, 0.785, 17.716], [6.849, 5.531, 20.0], [1.396, 3.538, 14.36], [0.71, 3.582, 12.749], [5.159, 7.013, 15.179], [8.105, 4.354, 17.061], [6.602, 10.254, 14.735], [8.678, 9.385, 12.738], [4.526, 8.654, 15.168], [0.787, 5.076, 15.261], [1.381, 2.203, 15.504]]}, "structure_after_r2SCAN": {"cell_angstrom": [10.5, 10.5, 29.0], "elements": "O Si Si Si O O O Si O O O Si Si O Si O Si Si Si O Si O O Si O O O Si Si O O O O O Si O O Si O O Si O O O O Si O O Si O O O O Si O Si O O O Si Si O O Si O O O O O O O O Hf O O Hf O O O O Hf O O Hf Hf O Hf O O O Hf O Hf O O O O O Hf O Hf O O O Hf O O Hf O O Hf Hf O O Hf O O O O Hf Hf O O O O Hf O Hf O O Hf O O O Hf O O O Hf O Hf O O Hf O O O O O Al Hg Hg O O Al O O Al Al Al Al O O", "tags": "1110001111100100011011100101100111000101100000110010101100000111001000012121221112122112221111122121211122121111212222112211112222121122222211211111111111111111111", "positions_angstrom": [[4.693, 3.083, 12.485], [5.361, 3.266, 11.035], [6.714, 7.01, 9.293], [1.159, 3.825, 6.134], [6.919, 7.622, 6.15], [6.469, 1.469, 6.372], [10.418, 4.149, 10.088], [10.056, 4.031, 11.671], [9.779, 0.296, 12.857], [7.899, 0.325, 11.328], [2.923, 4.407, 14.129], [8.874, 3.632, 6.46], [10.361, 4.846, 8.635], [4.971, 10.047, 13.717], [3.841, 4.795, 5.938], [1.033, 4.197, 7.721], [7.846, 0.888, 7.049], [6.907, 0.624, 10.024], [4.289, 9.783, 10.257], [4.77, 3.497, 5.539], [8.471, 6.643, 11.604], [10.127, 1.014, 10.268], [1.353, 7.375, 11.874], [8.081, 8.376, 7.034], [1.217, 0.791, 8.371], [9.459, 5.476, 12.102], [1.856, 8.238, 7.552], [4.376, 4.34, 13.515], [0.582, 10.425, 9.57], [8.982, 2.022, 6.753], [10.392, 9.069, 9.004], [6.352, 4.539, 11.134], [3.628, 8.435, 10.86], [7.159, 6.538, 12.602], [2.26, 1.358, 7.269], [3.602, 4.779, 7.537], [3.718, 9.927, 8.762], [9.322, 1.22, 11.638], [2.317, 4.683, 5.346], [6.155, 2.0, 10.407], [3.641, 10.694, 12.946], [7.567, 8.204, 8.593], [1.594, 2.268, 6.12], [10.159, 4.002, 5.508], [4.715, 6.122, 5.617], [6.066, 3.047, 6.422], [5.706, 7.066, 10.563], [5.897, 9.867, 10.055], [0.318, 7.854, 8.028], [0.245, 6.421, 8.801], [1.526, 9.857, 10.738], [8.157, 9.908, 6.493], [2.63, 9.394, 13.039], [4.162, 3.597, 8.48], [8.997, 2.78, 11.803], [5.884, 5.981, 11.763], [7.372, 3.883, 5.898], [3.384, 2.216, 8.081], [7.768, 0.681, 8.634], [3.17, 9.232, 7.385], [5.41, 7.195, 6.626], [4.143, 3.756, 10.058], [8.015, 6.298, 10.056], [2.209, 8.688, 11.632], [5.585, 6.609, 8.142], [2.811, 0.039, 6.492], [3.974, 0.457, 11.368], [9.612, 7.793, 6.907], [8.996, 4.578, 7.782], [4.389, 8.449, 6.695], [5.712, 3.369, 7.994], [4.572, 5.729, 12.639], [3.977, 0.517, 23.127], [1.639, 9.346, 19.736], [5.45, 0.518, 21.742], [5.657, 9.382, 18.15], [2.685, 9.275, 23.499], [7.97, 7.517, 21.547], [5.862, 9.558, 16.01], [6.738, 9.163, 19.855], [2.876, 1.225, 15.827], [7.973, 4.018, 21.549], [6.846, 7.745, 17.603], [3.977, 4.018, 23.129], [6.561, 5.771, 22.033], [4.139, 3.11, 19.09], [0.24, 5.487, 17.248], [5.444, 7.519, 21.74], [-0.122, 2.268, 23.55], [-0.122, 9.269, 23.552], [7.266, 7.637, 15.622], [7.54, 5.77, 15.722], [0.034, 2.13, 17.198], [9.591, 1.66, 18.86], [3.25, 5.705, 18.282], [2.724, 0.519, 21.541], [5.125, 9.267, 23.555], [9.199, 8.043, 16.014], [9.229, 4.018, 23.13], [1.416, 5.801, 19.929], [1.311, 5.772, 22.028], [6.834, 2.074, 19.923], [4.64, 2.0, 16.338], [3.058, 9.751, 15.81], [1.314, 2.27, 22.026], [0.193, 7.521, 21.737], [1.031, 7.418, 17.67], [6.564, 2.268, 22.035], [4.024, 8.3, 18.474], [3.071, 1.382, 13.811], [10.266, 9.06, 17.245], [7.836, 7.258, 19.376], [5.449, 4.019, 21.742], [1.171, 3.899, 17.892], [1.314, 9.27, 22.025], [0.198, 0.52, 21.736], [-0.124, 5.77, 23.552], [5.123, 5.769, 23.555], [9.056, 8.11, 11.831], [2.501, 4.068, 19.436], [9.227, 7.519, 23.129], [7.975, 0.512, 21.549], [6.881, 1.664, 14.672], [10.16, 10.814, 16.435], [6.948, 0.522, 17.884], [8.186, 0.502, 19.464], [2.722, 4.02, 21.545], [9.232, 0.516, 23.128], [7.936, 5.771, 23.503], [7.938, 2.27, 23.504], [2.608, 0.603, 19.426], [2.682, 5.774, 23.499], [1.642, 2.267, 19.963], [7.56, 9.252, 14.037], [6.563, 9.269, 22.032], [2.718, 7.528, 21.543], [0.197, 4.021, 21.737], [2.686, 2.271, 23.498], [3.974, 7.52, 23.128], [5.126, 2.268, 23.555], [2.424, 7.472, 19.264], [9.156, 9.154, 18.844], [7.936, 9.268, 23.505], [5.668, 2.178, 18.361], [5.437, 4.25, 14.699], [9.465, 3.835, 16.66], [6.697, 3.484, 17.091], [8.915, 5.859, 18.146], [4.474, 0.47, 18.766], [6.003, 2.862, 15.525], [4.259, 6.196, 16.628], [1.038, 6.577, 13.656], [1.881, 1.115, 17.628], [6.624, 5.956, 19.902], [1.331, 3.811, 14.353], [0.703, 3.736, 12.733], [5.031, 7.321, 15.097], [7.978, 4.699, 17.007], [6.5, 10.533, 14.636], [8.608, 9.512, 12.69], [4.403, 8.961, 15.104], [0.717, 5.352, 15.243], [1.269, 2.49, 15.465]]}, "run_times": ["melt and quench of 2 cells with the learned potential PET-MAD, 64 runs (163 atoms): 2,232 to 5,127 s each on 4 vCPUs (AMD EPYC, Intel Xeon).", "r²SCAN relaxation, 123 runs (163 atoms): 96 to 1,731 s each on 16 vCPUs (AMD EPYC, Intel Xeon).", "HSE06 single point, 3 runs (163 atoms): 412 to 767 s each on 16 vCPUs (AMD EPYC, Intel Xeon)."]}